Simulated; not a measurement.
{"formula": "ScMgAu4Al2", "space_group": "R-3m", "property": "electric field gradients and quadrupole couplings", "method": {"name": "r²SCAN", "program": "dft", "known_error": "These runs use's own PAW data, which differ from the ground state's."}, "notes": ["The gradients are for atoms at rest. Vzz is the tensor's principal value of largest size. A coupling is the size of eQVzz/h, for the isotope's tabulated quadrupole moment Q (Stone, IAEA, INDC(NDS)-0833, 2021). A site's number counts its element's sites in the structure's order.", "Spin–orbit coupling is left out, which can move the gradients at and beside Au. In our tests it moved some heavy elements' by next to nothing, and Bi's in Bi₂Se₃ by over half."], "caution": "Some of these results are doubtful; see the notes after them.", "values": {"sites": {"Sc": {"Vzz_1e21_V_per_m2": -0.44, "asymmetry": 0.0, "isotope": "45Sc", "quadrupole_coupling_size_MHz": 2.36, "highest_NQR_line_MHz": 0.507}, "Mg": {"Vzz_1e21_V_per_m2": 0.05, "asymmetry": 0.0, "isotope": "25Mg", "quadrupole_coupling_size_MHz": 0.247, "highest_NQR_line_MHz": 0.074}, "Au1": {"Vzz_1e21_V_per_m2": -2.89, "asymmetry": 0.0, "Vzz_axis": "along c (along its bonds to Al and Sc)", "isotope": "197Au", "quadrupole_coupling_size_MHz": 38.2, "highest_NQR_line_MHz": 19.1}, "Au2": {"Vzz_1e21_V_per_m2": 9.93, "asymmetry": 0.0, "Vzz_axis": "along c (along its bonds to Al and Mg)", "isotope": "197Au", "quadrupole_coupling_size_MHz": 131, "highest_NQR_line_MHz": 65.7}, "Al": {"Vzz_1e21_V_per_m2": 0.98, "asymmetry": 0.0, "isotope": "27Al", "quadrupole_coupling_size_MHz": 3.48, "highest_NQR_line_MHz": 1.04}}}, "structure": {"cell": {"a": 4.548, "c": 22.97}, "sites": [["Sc", "3a", 0, 0, 0], ["Mg", "3b", 0, 0, 0.5], ["Au", "6c", 0, 0, 0.1258], ["Au", "6c", 0, 0, 0.3809], ["Al", "6c", 0, 0, 0.2507]], "relaxed_in": "r²SCAN", "starting_structure": "a calculated one from the Alexandria database"}, "ground_state": {"method": "r²SCAN", "program": "dft", "energy_above_hull_meV_per_atom": 64, "magnetic_order": "none"}, "notes_on_the_results": {"notes": ["By Löwdin's projections in the DFT code, Au1's d orbitals hold 9.70 electrons, and dxy + dx²−y² − (dxz + dyz)/2 − dz² is +0.02, with z along the axis of Vzz; Au2's d orbitals hold 9.63 electrons, and dxy + dx²−y² − (dxz + dyz)/2 − dz² is −0.04, with z along the axis of Vzz. These counts move charge from anions to cations, so they compare only between sites with like neighbours, and to about 0.03 electron. A positive imbalance makes Vzz more positive, but uneven p orbitals, which aren't counted, often outweigh it.", "The gradient at Au1 and Au2 is less sure than the known error says. Those of linear gold(I) were 11 to 38% too small, and those of square-planar gold(III) up to 1.9 mm/s off, most of all where the measured one is near zero.", "At Sc, Mg and Al, a coarser mesh of k-points may change the gradient by up to a quarter, or by 0.04 × 10²¹ V/m² where it is small."]}, "run_times": {"this_property": ["r²SCAN single point with electric field gradients (8 atoms, 2,916 k-points): 1.8 min on 4 vCPUs (Intel Xeon).", "r²SCAN single point with electric field gradients on a coarser k-mesh as a check (8 atoms, 1,372 k-points): 56 s on 4 vCPUs (Intel Xeon).", "r²SCAN single point (8 atoms, 864 k-points): 25 s on 4 vCPUs (AMD EPYC).", "Together these used 13 vCPU-minutes."]}}